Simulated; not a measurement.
{"material": "Rh₃Se₈ on β-Ga₂O₃(100)", "family": "contacts to zinc oxide and gallium oxide", "design": {"semiconductor": "beta-Ga2O3", "face": "(100)", "contact": "Rh3Se8"}, "name": "Rh₃Se₈ on β-Ga₂O₃(100)", "semiconductor": "beta-Ga2O3", "semiconductor_face": "(100)", "contact": "Rh3Se8", "contact_structure": "relaxed from COD 9008145", "contact_space_group": "R-3", "spin": "none, so any magnetic order is left out", "terminating_element": null, "segregated_element": null, "method": "Periodic cells of alternating semiconductor and contact, each with two interfaces and its own orientation of the contact, which takes the strain. The learned potential PET-MAD chose each cell's endings and arrangement. The DFT code then relaxed all but the semiconductor's middle in r²SCAN (PAW, 480 eV). A barrier joins r²SCAN's Fermi level to the bulk's HSE06 band edges through the electrostatic potential in that middle. It and the interface energy are means of the cell's two interfaces. The interface energy is against the bulk semiconductor and the strained contact, whose strain energy is the learned potential's, at the chemical potentials given, which are in the middle of any range that is left free, and against the pure element for any added atoms. That with no reservoir has each cell at the potentials that favour it least, of those that the two crystals allow. A relaxation has settled once its forces are under 0.12 eV/Å and the next step promises under 0.03 eV, or once they are under 0.35 eV/Å and two steps have gained under 0.03 eV.", "check_against_measurements": {"summary": "This method failed its comparison with measurements on such contacts. Against published electron barriers of 28 contacts on ZnO and β-Ga₂O₃, it was 0.57 eV off (root mean square), and 0.28 eV too low on average. The difference between two contacts was 0.75 eV off, which is worse than the 0.25 eV of predicting none, as it makes barriers vary with the metal far more than measured ones do. Compounds and interface energies are unchecked. That comparison came before the search was made to favour stoichiometric faces, and a rerun of most of its cases was still worse than predicting none. The calculated gaps of ZnO and β-Ga₂O₃ are only 2.50 and 4.19 eV, against a measured 3.35 (as quoted in Allen's thesis, University of Canterbury, 2008) and 4.88 (as quoted by Mock et al., Physical Review B 96, 245205, 2017), so hole barriers are probably too low. So these values are this method's, and aren't known to be a real contact's.", "properties": {}}, "notes": ["every interface is clean and at 0 K; the search lets the outer 3 to 4 Å of each crystal mix, which for a reactive metal can take up most or all of the contact, as that may be only 11 Å thick", "the search is short and can miss the lowest arrangement, and the barriers have no image lowering or band bending", "the k-mesh is shifted to leave out the zone's centre, so states at a band's very edge aren't sampled; a negative barrier means that the Fermi level lies in the band, and its size is rough", "in choosing the cells, any more or less O than a stoichiometric face has was priced at whichever end of the semiconductor's range of chemical potentials favours it least"], "caution": "Some of these results are doubtful; see the notes after them.", "electron_barrier_eV": 1.01, "hole_barrier_eV": 3.17, "hse06_band_gap_eV": 4.19, "interface_energy_J_per_m2": 1.26, "interface_energy_with_no_reservoir_J_per_m2": 1.36, "values_are": "means over the cells", "cells_without_a_result": 0, "barrier_standard_error_eV": 0.19, "barrier_standard_error_is": "from the 0.27 eV by which such a contact's cells usually scatter", "chemical_potentials_against_the_elements_eV": {"Ga": -2.61, "O": -1.74, "Rh": -0.84, "Se": -0.31}, "cells": [{"contact_face": "(10-11)", "contact_strains_percent": [1.0, -3.6], "area_angstrom2": 35.3, "formula": "Ga32O48Rh8Se20", "electron_barrier_eV": 1.02, "hole_barrier_eV": 3.17, "interface_energy_J_per_m2": 1.24, "k_mesh": [6, 4, 1], "largest_force_eV_per_angstrom": 0.103, "relaxation_settled": true, "thickest_mixed_layer_angstrom": 0.0, "contact_atoms": 28, "contact_atoms_over_3.6_angstrom_from_the_semiconductors": 24, "structure_from_the_learned_potential": {"lattice_angstrom": [[0.0, 5.808, 0.0], [-6.077, 0.0, 0.0], [-2.39, 1.333, 41.098]], "species": ["Se", "Se", "Se", "Se", "Rh", "Rh", "Se", "Se", "O", "O", "O", "O", "Ga", "Ga", "Ga", "Ga", "O", "O", "O", "O", "Ga", "Ga", "Ga", "Ga", "O", "O", "O", "O", "O", "O", "O", "O", "Ga", "Ga", "Ga", "Ga", "O", "O", "O", "O", "Ga", "Ga", "Ga", "Ga", "O", "O", "O", "O", "O", "O", "O", "O", "Ga", "Ga", "Ga", "Ga", "O", "O", "O", "O", "Ga", "Ga", "Ga", "Ga", "O", "O", "O", "O", "O", "O", "O", "O", "Ga", "Ga", "Ga", "Ga", "O", "O", "O", "O", "Ga", "Ga", "Ga", "Ga", "O", "O", "O", "O", "Se", "Se", "Rh", "Rh", "Se", "Se", "Se", "Se", "Rh", "Se", "Se", "Se", "Se", "Rh", "Rh", "Se", "Se", "Se", "Se", "Rh"], "cartesian_positions_angstrom": [[-1.87, 5.074, -16.859], [-4.919, 3.52, -16.864], [-1.846, 2.169, -15.164], [-4.873, 0.602, -15.083], [-2.544, 5.696, -14.61], [-5.563, 2.898, -14.622], [-3.351, 3.536, -13.8], [-0.303, 5.067, -13.763], [-1.513, 1.68, -11.008], [-4.562, 1.684, -11.003], [-4.56, 4.209, -10.96], [-1.516, 4.203, -10.958], [-3.038, 2.937, -10.733], [-6.076, 2.941, -10.701], [-1.516, 0.05, -10.079], [-4.559, 0.053, -10.078], [-3.037, 0.064, -9.035], [0.0, 0.066, -9.028], [-3.038, 2.908, -8.835], [-6.076, 2.907, -8.821], [-1.523, 2.947, -7.796], [-4.552, 2.947, -7.797], [-3.038, 5.767, -7.062], [0.0, 5.764, -7.06], [-1.52, 4.566, -6.967], [-4.555, 4.566, -6.967], [-4.556, 1.345, -6.873], [-1.52, 1.345, -6.873], [-3.038, 0.158, -5.051], [0.001, 0.158, -5.052], [-3.038, 2.77, -4.931], [0.0, 2.77, -4.931], [-1.519, 1.561, -4.864], [-4.557, 1.561, -4.864], [-3.038, 4.38, -4.054], [0.0, 4.38, -4.054], [-1.519, 4.423, -3.02], [-4.557, 4.423, -3.02], [-1.519, 1.426, -2.931], [-4.557, 1.426, -2.931], [0.0, 1.469, -1.897], [-3.038, 1.469, -1.897], [-1.519, 4.288, -1.087], [-4.557, 4.288, -1.087], [0.0, 3.079, -1.02], [-3.038, 3.079, -1.02], [0.0, 5.69, -0.913], [-3.038, 5.69, -0.913], [-1.519, 4.504, 0.913], [-4.557, 4.504, 0.913], [-1.519, 1.308, 1.02], [-4.557, 1.308, 1.02], [0.0, 0.099, 1.087], [-3.038, 0.099, 1.087], [-1.519, 2.918, 1.897], [-4.557, 2.918, 1.897], [0.0, 2.961, 2.931], [-3.038, 2.961, 2.931], [0.0, 5.772, 3.02], [-3.038, 5.772, 3.02], [-4.557, 0.006, 4.054], [-1.519, 0.006, 4.054], [0.0, 2.826, 4.864], [-3.038, 2.826, 4.864], [-4.557, 1.616, 4.931], [-1.519, 1.616, 4.931], [-4.558, 4.228, 5.052], [-1.519, 4.228, 5.05], [-3.036, 3.041, 6.875], [-0.002, 3.04, 6.875], [-3.037, 5.63, 6.963], [-0.004, 5.63, 6.963], [-4.56, 4.434, 7.057], [-1.521, 4.429, 7.059], [-3.029, 1.439, 7.799], [-0.007, 1.44, 7.799], [-4.556, 1.466, 8.817], [-1.518, 1.467, 8.843], [-4.558, 4.326, 9.023], [-1.521, 4.327, 9.032], [-6.074, 4.342, 10.074], [-3.042, 4.344, 10.074], [-4.559, 1.437, 10.697], [-1.521, 1.439, 10.749], [-6.069, 2.703, 10.977], [-3.052, 2.703, 10.983], [-6.068, 0.171, 10.986], [-3.043, 0.176, 10.979], [-1.226, 1.909, 13.735], [-4.25, 3.451, 13.768], [-5.051, 1.278, 14.577], [-2.043, 4.08, 14.604], [-2.73, 0.564, 15.058], [-5.754, 4.801, 15.142], [-2.695, 3.462, 16.841], [-5.738, 1.903, 16.82], [-5.019, 4.144, 17.512], [-4.309, 0.603, 18.205], [-1.281, 4.834, 18.2], [-4.265, 3.471, 19.808], [-1.254, 1.901, 19.834], [-5.003, 1.249, 20.538], [-1.964, 4.153, 20.539], [-2.675, 0.598, 21.242], [-5.736, 4.836, 21.266], [-2.644, 3.471, 22.878], [-5.704, 1.901, 22.868], [-4.984, 4.167, 23.559]]}, "structure_relaxed_in_r2scan": {"lattice_angstrom": [[0.0, 5.808, 0.0], [-6.077, 0.0, 0.0], [-2.374, 1.289, 41.132]], "species": ["Se", "Se", "Se", "Se", "Rh", "Rh", "Se", "Se", "O", "O", "O", "O", "Ga", "Ga", "Ga", "Ga", "O", "O", "O", "O", "Ga", "Ga", "Ga", "Ga", "O", "O", "O", "O", "O", "O", "O", "O", "Ga", "Ga", "Ga", "Ga", "O", "O", "O", "O", "Ga", "Ga", "Ga", "Ga", "O", "O", "O", "O", "O", "O", "O", "O", "Ga", "Ga", "Ga", "Ga", "O", "O", "O", "O", "Ga", "Ga", "Ga", "Ga", "O", "O", "O", "O", "O", "O", "O", "O", "Ga", "Ga", "Ga", "Ga", "O", "O", "O", "O", "Ga", "Ga", "Ga", "Ga", "O", "O", "O", "O", "Se", "Se", "Rh", "Rh", "Se", "Se", "Se", "Se", "Rh", "Se", "Se", "Se", "Se", "Rh", "Rh", "Se", "Se", "Se", "Se", "Rh"], "cartesian_positions_angstrom": [[-1.847, 5.079, -16.865], [-4.896, 3.493, -16.855], [-1.827, 2.164, -15.148], [-4.844, 0.589, -14.991], [-2.53, 5.69, -14.6], [-5.57, 2.879, -14.582], [-3.338, 3.516, -13.774], [-0.298, 5.042, -13.758], [-1.517, 1.682, -10.991], [-4.565, 1.686, -10.982], [-4.566, 4.209, -10.94], [-1.517, 4.202, -10.936], [-3.04, 2.939, -10.743], [-6.079, 2.938, -10.706], [-1.52, 0.051, -10.075], [-4.562, 0.053, -10.074], [-3.04, 0.065, -9.02], [-0.003, 0.066, -9.015], [-3.04, 2.914, -8.835], [-6.079, 2.914, -8.817], [-1.526, 2.95, -7.804], [-4.554, 2.95, -7.804], [-3.04, 5.769, -7.06], [-0.001, 5.766, -7.059], [-1.522, 4.567, -6.959], [-4.557, 4.567, -6.96], [-4.557, 1.347, -6.868], [-1.522, 1.347, -6.868], [-3.039, 0.164, -5.04], [-0.001, 0.163, -5.042], [-3.038, 2.77, -4.931], [0.0, 2.77, -4.931], [-1.519, 1.561, -4.864], [-4.557, 1.561, -4.864], [-3.038, 4.38, -4.054], [0.0, 4.38, -4.054], [-1.519, 4.423, -3.02], [-4.557, 4.423, -3.02], [-1.519, 1.426, -2.931], [-4.557, 1.426, -2.931], [0.0, 1.469, -1.897], [-3.038, 1.469, -1.897], [-1.519, 4.288, -1.087], [-4.557, 4.288, -1.087], [0.0, 3.079, -1.02], [-3.038, 3.079, -1.02], [0.0, 5.69, -0.913], [-3.038, 5.69, -0.913], [-1.519, 4.504, 0.913], [-4.557, 4.504, 0.913], [-1.519, 1.308, 1.02], [-4.557, 1.308, 1.02], [0.0, 0.099, 1.087], [-3.038, 0.099, 1.087], [-1.519, 2.918, 1.897], [-4.557, 2.918, 1.897], [0.0, 2.961, 2.931], [-3.038, 2.961, 2.931], [0.0, 5.772, 3.02], [-3.038, 5.772, 3.02], [-4.557, 0.006, 4.054], [-1.519, 0.006, 4.054], [0.0, 2.826, 4.864], [-3.038, 2.826, 4.864], [-4.557, 1.616, 4.931], [-1.519, 1.616, 4.931], [-4.556, 4.222, 5.039], [-1.518, 4.221, 5.037], [-3.034, 3.042, 6.868], [-0.001, 3.042, 6.868], [-3.033, 5.63, 6.949], [-0.0, 5.63, 6.951], [-4.555, 4.433, 7.055], [-1.517, 4.429, 7.056], [-3.027, 1.437, 7.799], [-0.005, 1.437, 7.801], [-4.554, 1.464, 8.808], [-1.517, 1.464, 8.835], [-4.552, 4.332, 9.008], [-1.516, 4.33, 9.016], [-6.07, 4.343, 10.068], [-3.036, 4.343, 10.07], [-4.554, 1.433, 10.694], [-1.516, 1.438, 10.748], [-6.063, 2.699, 10.948], [-3.045, 2.698, 10.956], [-6.064, 0.174, 10.961], [-3.04, 0.176, 10.961], [-1.246, 1.936, 13.74], [-4.285, 3.478, 13.743], [-5.063, 1.301, 14.576], [-2.069, 4.119, 14.568], [-2.771, 0.599, 15.011], [-5.782, 4.828, 15.132], [-2.722, 3.507, 16.824], [-5.762, 1.919, 16.852], [-5.05, 4.159, 17.533], [-4.349, 0.604, 18.21], [-1.317, 4.826, 18.212], [-4.268, 3.468, 19.83], [-1.24, 1.881, 19.874], [-4.999, 1.241, 20.562], [-1.961, 4.145, 20.554], [-2.68, 0.599, 21.24], [-5.727, 4.821, 21.286], [-2.597, 3.463, 22.892], [-5.65, 1.881, 22.919], [-4.942, 4.134, 23.58]]}}, {"contact_face": "(10-11)", "contact_strains_percent": [1.0, -3.6], "area_angstrom2": 35.3, "formula": "Ga32O48Rh8Se20", "electron_barrier_eV": 1.01, "hole_barrier_eV": 3.18, "interface_energy_J_per_m2": 1.28, "k_mesh": [6, 4, 1], "largest_force_eV_per_angstrom": 0.095, "relaxation_settled": true, "thickest_mixed_layer_angstrom": 0.0, "contact_atoms": 28, "contact_atoms_over_3.6_angstrom_from_the_semiconductors": 24, "structure_from_the_learned_potential": {"lattice_angstrom": [[0.0, 5.808, 0.0], [-6.077, 0.0, 0.0], [1.448, 2.115, 41.191]], "species": ["Se", "Se", "Se", "Se", "Rh", "Rh", "Se", "Se", "O", "O", "O", "O", "Ga", "Ga", "Ga", "Ga", "O", "O", "O", "O", "Ga", "Ga", "Ga", "Ga", "O", "O", "O", "O", "O", "O", "O", "O", "Ga", "Ga", "Ga", "Ga", "O", "O", "O", "O", "Ga", "Ga", "Ga", "Ga", "O", "O", "O", "O", "O", "O", "O", "O", "Ga", "Ga", "Ga", "Ga", "O", "O", "O", "O", "Ga", "Ga", "Ga", "Ga", "O", "O", "O", "O", "O", "O", "O", "O", "Ga", "Ga", "Ga", "Ga", "O", "O", "O", "O", "Ga", "Ga", "Ga", "Ga", "O", "O", "O", "O", "Se", "Se", "Rh", "Rh", "Se", "Se", "Se", "Se", "Rh", "Se", "Se", "Se", "Se", "Rh", "Rh", "Se", "Se", "Se", "Se", "Rh"], "cartesian_positions_angstrom": [[-4.0, 1.874, -16.925], [-5.618, 4.822, -16.888], [-0.955, 1.885, -15.211], [-2.552, 4.795, -15.132], [-3.334, 2.529, -14.689], [-0.178, 5.429, -14.647], [-5.539, 3.27, -13.855], [-4.018, 0.361, -13.815], [-1.523, 1.678, -11.01], [-4.556, 1.688, -10.978], [-1.524, 4.207, -10.98], [-4.55, 4.207, -10.967], [-0.005, 2.943, -10.73], [-3.034, 2.942, -10.701], [-1.518, 0.046, -10.08], [-4.552, 0.047, -10.075], [-6.076, 0.059, -9.034], [-3.034, 0.06, -9.028], [-0.003, 2.912, -8.834], [-3.035, 2.912, -8.82], [-4.562, 2.946, -7.799], [-1.514, 2.947, -7.791], [0.0, 5.766, -7.06], [-3.038, 5.763, -7.059], [-4.558, 4.565, -6.967], [-1.517, 4.566, -6.961], [-4.558, 1.344, -6.875], [-1.518, 1.344, -6.872], [-3.039, 0.159, -5.05], [0.001, 0.159, -5.049], [-3.038, 2.77, -4.931], [0.0, 2.77, -4.931], [-1.519, 1.561, -4.864], [-4.557, 1.561, -4.864], [-3.038, 4.38, -4.054], [0.0, 4.38, -4.054], [-1.519, 4.423, -3.02], [-4.557, 4.423, -3.02], [-1.519, 1.426, -2.931], [-4.557, 1.426, -2.931], [0.0, 1.469, -1.897], [-3.038, 1.469, -1.897], [-1.519, 4.288, -1.087], [-4.557, 4.288, -1.087], [0.0, 3.079, -1.02], [-3.038, 3.079, -1.02], [0.0, 5.69, -0.913], [-3.038, 5.69, -0.913], [-1.519, 4.504, 0.913], [-4.557, 4.504, 0.913], [-1.519, 1.308, 1.02], [-4.557, 1.308, 1.02], [0.0, 0.099, 1.087], [-3.038, 0.099, 1.087], [-1.519, 2.918, 1.897], [-4.557, 2.918, 1.897], [0.0, 2.961, 2.931], [-3.038, 2.961, 2.931], [0.0, 5.772, 3.02], [-3.038, 5.772, 3.02], [-4.557, 0.006, 4.054], [-1.519, 0.006, 4.054], [0.0, 2.826, 4.864], [-3.038, 2.826, 4.864], [-4.557, 1.616, 4.931], [-1.519, 1.616, 4.931], [-4.558, 4.229, 5.052], [-1.518, 4.228, 5.049], [-3.038, 3.042, 6.872], [-6.079, 3.041, 6.875], [-3.037, 5.63, 6.963], [-6.081, 5.63, 6.969], [-4.56, 4.433, 7.058], [-1.522, 4.429, 7.059], [-3.031, 1.441, 7.796], [-0.006, 1.441, 7.803], [-4.554, 1.472, 8.82], [-1.522, 1.473, 8.842], [-4.556, 4.322, 9.024], [-1.522, 4.324, 9.031], [-6.074, 4.342, 10.071], [-3.041, 4.337, 10.077], [-4.554, 1.444, 10.7], [-1.525, 1.442, 10.746], [-6.064, 0.18, 10.961], [-3.047, 0.173, 10.979], [-6.076, 2.707, 10.985], [-3.048, 2.705, 11.005], [-1.094, 1.134, 13.785], [-5.64, 4.043, 13.822], [-4.933, 1.882, 14.622], [-1.779, 4.762, 14.649], [-2.564, 2.505, 15.102], [-4.161, 5.417, 15.187], [-5.569, 2.486, 16.858], [-1.118, 5.42, 16.884], [-4.873, 4.728, 17.564], [-2.525, 4.038, 18.246], [-4.162, 1.174, 18.264], [-5.609, 4.03, 19.854], [-1.126, 1.161, 19.87], [-1.834, 4.709, 20.578], [-4.874, 1.806, 20.584], [-2.542, 2.451, 21.292], [-4.134, 5.39, 21.311], [-5.587, 2.44, 22.908], [-1.146, 5.377, 22.91], [-4.87, 4.693, 23.604]]}, "structure_relaxed_in_r2scan": {"lattice_angstrom": [[0.0, 5.808, 0.0], [-6.077, 0.0, 0.0], [1.399, 2.123, 41.21]], "species": ["Se", "Se", "Se", "Se", "Rh", "Rh", "Se", "Se", "O", "O", "O", "O", "Ga", "Ga", "Ga", "Ga", "O", "O", "O", "O", "Ga", "Ga", "Ga", "Ga", "O", "O", "O", "O", "O", "O", "O", "O", "Ga", "Ga", "Ga", "Ga", "O", "O", "O", "O", "Ga", "Ga", "Ga", "Ga", "O", "O", "O", "O", "O", "O", "O", "O", "Ga", "Ga", "Ga", "Ga", "O", "O", "O", "O", "Ga", "Ga", "Ga", "Ga", "O", "O", "O", "O", "O", "O", "O", "O", "Ga", "Ga", "Ga", "Ga", "O", "O", "O", "O", "Ga", "Ga", "Ga", "Ga", "O", "O", "O", "O", "Se", "Se", "Rh", "Rh", "Se", "Se", "Se", "Se", "Rh", "Se", "Se", "Se", "Se", "Rh", "Rh", "Se", "Se", "Se", "Se", "Rh"], "cartesian_positions_angstrom": [[-4.008, 1.868, -16.929], [-5.646, 4.8, -16.861], [-0.979, 1.867, -15.195], [-2.582, 4.761, -15.041], [-3.355, 2.512, -14.656], [-0.208, 5.424, -14.612], [-5.579, 3.248, -13.816], [-4.042, 0.351, -13.801], [-1.521, 1.685, -10.989], [-4.551, 1.69, -10.952], [-1.52, 4.208, -10.963], [-4.543, 4.208, -10.945], [0.0, 2.944, -10.742], [-3.029, 2.945, -10.705], [-1.516, 0.049, -10.085], [-4.551, 0.047, -10.064], [-6.077, 0.06, -9.02], [-3.028, 0.062, -9.014], [-0.0, 2.92, -8.835], [-3.032, 2.918, -8.816], [-4.56, 2.95, -7.808], [-1.51, 2.951, -7.798], [0.002, 5.767, -7.059], [-3.035, 5.765, -7.058], [-4.556, 4.567, -6.962], [-1.515, 4.566, -6.951], [-4.557, 1.346, -6.871], [-1.515, 1.346, -6.868], [-3.038, 0.164, -5.041], [0.002, 0.164, -5.039], [-3.038, 2.77, -4.931], [0.0, 2.77, -4.931], [-1.519, 1.561, -4.864], [-4.557, 1.561, -4.864], [-3.038, 4.38, -4.054], [0.0, 4.38, -4.054], [-1.519, 4.423, -3.02], [-4.557, 4.423, -3.02], [-1.519, 1.426, -2.931], [-4.557, 1.426, -2.931], [0.0, 1.469, -1.897], [-3.038, 1.469, -1.897], [-1.519, 4.288, -1.087], [-4.557, 4.288, -1.087], [0.0, 3.079, -1.02], [-3.038, 3.079, -1.02], [0.0, 5.69, -0.913], [-3.038, 5.69, -0.913], [-1.519, 4.504, 0.913], [-4.557, 4.504, 0.913], [-1.519, 1.308, 1.02], [-4.557, 1.308, 1.02], [0.0, 0.099, 1.087], [-3.038, 0.099, 1.087], [-1.519, 2.918, 1.897], [-4.557, 2.918, 1.897], [0.0, 2.961, 2.931], [-3.038, 2.961, 2.931], [0.0, 5.772, 3.02], [-3.038, 5.772, 3.02], [-4.557, 0.006, 4.054], [-1.519, 0.006, 4.054], [0.0, 2.826, 4.864], [-3.038, 2.826, 4.864], [-4.557, 1.616, 4.931], [-1.519, 1.616, 4.931], [-4.558, 4.223, 5.04], [-1.517, 4.222, 5.038], [-3.036, 3.04, 6.865], [-6.079, 3.039, 6.87], [-3.036, 5.628, 6.949], [-6.078, 5.626, 6.959], [-4.556, 4.429, 7.056], [-1.52, 4.426, 7.058], [-3.032, 1.435, 7.798], [-0.007, 1.436, 7.806], [-4.554, 1.467, 8.813], [-1.523, 1.465, 8.835], [-4.549, 4.322, 9.01], [-1.524, 4.324, 9.016], [-6.072, 4.337, 10.058], [-3.039, 4.334, 10.082], [-4.552, 1.439, 10.701], [-1.522, 1.438, 10.745], [-6.064, 0.178, 10.93], [-3.046, 0.173, 10.961], [-6.073, 2.7, 10.956], [-3.043, 2.696, 10.983], [-1.073, 1.14, 13.779], [-5.599, 4.053, 13.792], [-4.907, 1.885, 14.594], [-1.758, 4.77, 14.633], [-2.541, 2.531, 15.038], [-4.149, 5.433, 15.18], [-5.541, 2.509, 16.857], [-1.109, 5.432, 16.888], [-4.867, 4.757, 17.577], [-2.539, 4.076, 18.236], [-4.18, 1.212, 18.274], [-5.615, 4.039, 19.867], [-1.155, 1.156, 19.899], [-1.851, 4.714, 20.593], [-4.89, 1.81, 20.599], [-2.545, 2.463, 21.287], [-4.168, 5.39, 21.328], [-5.606, 2.413, 22.924], [-1.178, 5.358, 22.949], [-4.926, 4.677, 23.619]]}}], "notes_on_the_results": {"notes": ["the search could add or remove atoms at the chemical potentials given, as if from a reservoir, and the interface energy includes what that gained; had the two crystals been their only source, with pure elements left over, the same cells would give 1.36 J/m², or less if those elements reacted in turn", "the valence edge is the highest level on the k-mesh, without spin–orbit coupling, so the gap and the hole barrier may be a little over this method's converged values"]}, "run_times": ["structure search with the learned potential PET-MAD, 5 runs (105 to 113 atoms): 465 to 492 s each on 16 vCPUs (AMD EPYC).", "r²SCAN relaxation, 2 runs (108 atoms): 111 to 127 s each on 16 vCPUs (Intel Xeon).", "r²SCAN single point (108 atoms): 585 s on 16 vCPUs (Intel Xeon).", "r²SCAN single point (108 atoms): 172 s on 16 vCPUs (Intel Xeon)."]}